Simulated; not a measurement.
{"material": "amorphous W₆₂Zr₂₁N₁₇", "nominal_atomic_percent": {"N": 17.0, "W": 62.0, "Zr": 21.0}, "how_its_cells_were_made": "The learned potential PET-MAD-S 1.6 cooled 6 melts of about 100 atoms (starting temperature 4400 to 4500 K) at 97 to 300 K/ps, with its pressure corrected to DFT's, to 45% of their starting temperature, and then to 300 K in a few ps. VASP, in r²SCAN at one k-point, without spin, then relaxed each glass's atoms and volume at 0 K. Springs keep nitrogen atoms from pairing while a cell is hot, so a real melt might lose that nitrogen as gas. So fast a quench leaves more disorder than a real glass has, and the composition may really crystallise or unmix.", "cells": 6, "density": {"method": "The volume that VASP's r²SCAN gave after the learned potential's quench.", "known_error": "Against 31 measured amorphous metals it was 3% high on average, and its root-mean-square error in a change was 9%.", "g_per_cm3": 14.1}, "resistivity": {"method": "Calculated by the Kubo–Greenwood formula, in r²SCAN without spin, by our plane-wave PAW DFT code, at 500 eV on a shifted 3×3×3 mesh. The formula's delta function is broadened to a half-width of 0.1 eV at 1/e of its height. The cells' conductivities are averaged over the axes and then over the cells. The structure is VASP's relaxed one, with no thermal motion, so the temperature enters only by the Fermi function. Spin–orbit coupling, localisation beyond the cell, and a real sample's impurities, voids and surfaces are left out.", "known_error": "It narrowly missed our bar on 93 measured amorphous metals with under 40% of Mn, Fe and Co. It was about 10% low on average, and the root-mean-square error of the logarithm was 26% (32% among films), against 53% for one constant. By a split made afterwards, the 71 that are based on transition metals give 21% against 28%, with 83% of clearly different pairs in the right order, where our bar is 85%. All ten that measure over 300 µΩ cm came out at 0.4 to 0.7 of that. Only one of the 93 held nitrogen, and none was a boride or phosphide of an early transition metal.", "numerical_tests": "In tests on other cells, a 4×4×4 mesh moved seven resistivities by −2 to +7%. In PBEsol, 200 atoms moved three glasses' by about 1%, and raised a better conductor's by 19%. Our own sum on VASP's matrix elements agreed within 3% in three cells, in r²SCAN and PBEsol.", "cautions": ["Some of these results are doubtful; see the notes after them."], "at_300_k_microohm_cm": 190.0, "its_standard_error_over_the_cells": 2.0, "by_cell_microohm_cm": {"1": 188.0, "2": 191.0, "3": 186.0, "4": 189.0, "5": 197.0, "6": 190.0}, "at_other_broadenings_microohm_cm": {"0.05 eV": 201.0, "0.2 eV": 177.0, "0.4 eV": 167.0}, "notes_on_the_results": {"cautions": ["In cells 1 and 4, Bragg reflections are stronger than in most of our glasses, and such partial order can lower the resistivity.", "In cells 1, 2, 3, 4, 5 and 6, the program found no broadening at which the conductivity is level at 300 K.", "Among the checked alloys that were calculated at 100 to 200 µΩ cm, one constant did as well as this method (22%), so a small difference from another such alloy may not be real."]}}, "thermal_conductivity": {"method": "The electrons' part is from the same Kubo–Greenwood sums, in r²SCAN without spin, by our plane-wave PAW DFT code. The vibrations' part is by the harmonic theory of Allen and Feldman, in r²SCAN without spin, by our plane-wave PAW DFT code. That relaxed the atoms of cells 1 and 2 again, and found the force constants by perturbation theory, at 500 eV and Γ with the levels smeared by 0.2 eV. They were interpolated to 4×4×4 wavevectors, and the theory's delta function was given a standard deviation of 0.5 to 0.52 meV. The structure is frozen at every temperature. Anharmonicity and the long free paths of sound waves are left out.", "known_error": "It failed our check on 17 totals from laboratories, with a root-mean-square error of the logarithm of 44%, against 42% for a guess from one resistivity for all. Without one paper's three Fe–Sn films, whose values are indirect, those are 27 and 39%. By a split made afterwards, the seven non-magnetic ones, all bulk glasses of Zr or Pd, give 9 and 15%, but are too few to judge by. The electrons' part has the resistivity's error. In five non-magnetic glasses the vibrations' part was 0.4 to 0.8 of what the measured total leaves after the Wiedemann–Franz law. Only room temperature was compared.", "total_at_300_k_w_per_m_k": 4.47, "electrons_part_at_300_k_w_per_m_k": 3.96, "their_lorenz_number_v2_per_k2": 2.51e-08, "vibrations_part_at_300_k_w_per_m_k": 0.51, "total_by_temperature_w_per_m_k": {"100 K": 1.69, "150 K": 2.4, "200 K": 3.08, "250 K": 3.77, "300 K": 4.47, "400 K": 5.9, "500 K": 7.36, "600 K": 8.84}}, "thermopower": {"method": "The same Kubo–Greenwood sums, in r²SCAN without spin, by our plane-wave PAW DFT code.", "known_error": "It isn't converged in the mesh or the broadening, and halving or doubling that flipped its sign in about a third of 270 alloys. In three papers' nine glasses, eight of them based on Ca or Ga, its sign was right, and its root-mean-square error was 4 µV/K, against 6 for guessing zero. It didn't follow their changes with composition.", "at_300_k_microvolt_per_k": -0.5, "its_standard_error_over_the_cells": 1.0, "at_other_broadenings_microvolt_per_k": {"0.05 eV": -2.4, "0.2 eV": 0.0}}, "density_of_states": {"method": "Our sums over the same levels, in r²SCAN without spin, by our plane-wave PAW DFT code, each broadened by exp(−x²/s²) with s = 0.15 eV, and counting both spins.", "known_error": "It wasn't checked against measurements. A measured Sommerfeld coefficient is larger than the bare one, by the electrons' coupling to vibrations and spins.", "at_the_fermi_level_per_ev_and_atom": 0.58, "bare_sommerfeld_coefficient_mj_per_k2_and_mole_of_atoms": 1.4, "by_depth_below_the_fermi_level_per_ev_and_atom": {"0.5 eV": 0.69, "1 eV": 0.77, "1.5 eV": 0.86, "2 eV": 0.92, "2.5 eV": 0.97, "3 eV": 0.9, "3.5 eV": 0.78, "4 eV": 0.65, "4.5 eV": 0.61, "5 eV": 0.54, "5.5 eV": 0.5, "6 eV": 0.48, "6.5 eV": 0.45, "7 eV": 0.37, "7.5 eV": 0.24, "8 eV": 0.11}}, "thermodynamics": {"method": "Our harmonic sums over the modes of cells 1 and 2, in r²SCAN without spin, by our plane-wave PAW DFT code, at constant volume and with no part for electrons or spins.", "known_error": "They weren't checked against measurements. They leave out anharmonicity, expansion, the glass transition and the configurational entropy.", "heat_capacity_j_per_g_k": {"100 K": 0.11, "150 K": 0.136, "200 K": 0.151, "250 K": 0.16, "300 K": 0.166, "400 K": 0.173, "500 K": 0.176, "600 K": 0.178}, "vibrational_entropy_at_300_k_j_per_k_and_mole_of_atoms": 32.7, "zero_point_energy_mev_per_atom": 37.7}, "notes_on_the_results": {"remarks": ["1 of the 6 melts showed Bragg peaks at first, and ended amorphous only when cooled again, faster."]}, "run_times": ["r²SCAN ground state and Kubo–Greenwood sums in our DFT code, 6 runs (98 to 105 atoms): 233 to 301 s each on 16 vCPUs (AMD EPYC).", "r²SCAN relaxation, perturbation theory and Allen–Feldman sums in our DFT code, 2 runs (98 to 105 atoms): 758 to 838 s each on 16 vCPUs (AMD EPYC)."]}